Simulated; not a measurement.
{"formula": "CaMgGe2O6", "space_group": "C2/c", "property": "relaxed structure and formation energy", "method": {"name": "r²SCAN", "program": "dft", "known_error": "On oxides and halides in our tests, it missed measured formation enthalpies by 0.07 eV per atom and volumes by 1% on average. Its competing phases and elements may have used any of our builds. Put on one zero, their energies agreed within 0.13 meV per atom in nine of ten, but about one magnetic run in fifty ended in another state."}, "notes": ["A learned potential took the relaxation's first steps, and DFT finished it. No distortion of lower symmetry was looked for, except any that an order of spins or orbitals brings, so the crystal may be unstable against one.", "The hull is built from a list of measured and predicted phases of these elements, in the same method. Most of those were relaxed by a learned potential and then loosely by DFT, which in a few left the potential's cell as it was.", "A label such as O1 counts that element's sites, in the structure's order.", "A crystal with this formula and space group has been made, but this one began from another, predicted structure, and needn't have the same arrangement of atoms.", "The formation energy is relative to fcc Ca, hcp Mg, diamond Ge and O₂ molecules.", "The gap in r²SCAN is typically 20 to 30% too narrow, by our tests."], "structure": {"cell": {"a": 9.822, "b": 9.624, "c": 5.257, "beta": 99.75}, "sites": [["Ca", "4e", 0, 0.0988, 0.25], ["Mg", "4e", 0, 0.7221, 0.25], ["Ge", "8f", 0.1973, 0.4098, 0.2764], ["O", "8f", 0.1113, 0.2781, 0.1023], ["O", "8f", 0.1238, 0.1036, 0.6614], ["O", "8f", 0.1467, 0.4329, 0.5918]], "relaxed_in": "r²SCAN", "before_relaxation": {"source": "a calculated one from the Alexandria database", "space_group": "C2/c", "cell": {"a": 9.959, "b": 9.752, "c": 5.334, "beta": 100.33}, "sites": [["Ca", "4e", 0, 0.1, 0.25], ["Mg", "4e", 0, 0.723, 0.25], ["Ge", "8f", 0.1986, 0.4099, 0.2731], ["O", "8f", 0.1113, 0.2781, 0.1021], ["O", "8f", 0.1226, 0.1031, 0.6623], ["O", "8f", 0.1481, 0.4329, 0.5875]]}}, "values": {"formation_energy_eV_per_atom": -2.395, "energy_above_hull_meV_per_atom": 70, "cohesive_energy_eV_per_atom": 5.25, "band_gap_eV": 3.43, "gap_is_direct": false, "least_direct_gap_eV": 3.55, "density_g_per_cm3": 4.15, "volume_Å3_per_atom": 12.24, "magnetic_order": "none", "dimensions_of_bonding": 3, "is_polar": false, "nearest_neighbours_Å": {"Ge–O": 1.7, "Mg–O": 1.98, "Ca–O": 2.25}, "neighbours": {"Ca": "6 O (2 at 2.25, 2 at 2.29 and 2 at 2.38 Å) [CaO₆ octahedron, angles 70 to 105°]", "Mg": "6 O (2 at 1.98, 2 at 2.17 and 2 at 2.32 Å) [MgO₆ octahedron, uneven bonds, angles 79 to 100°]", "Ge": "4 O (1 at 1.70, 1 at 1.74 and 2 at 1.82 Å) [GeO₄ tetrahedron, angles 105 to 116°]", "O1": "1 Ge at 1.70 Å, 1 Mg at 1.98 Å and 1 Ca at 2.25 Å", "O2": "1 Ge at 1.74 Å, 1 Mg at 2.17 Å and 2 Ca at 2.29 and 2.38 Å", "O3": "2 Ge at 1.82 Å (120° apart) and 1 Mg at 2.32 Å"}, "shortest_distances_of_other_pairs_Å": {"Ca–Mg": 3.14, "Ge–Ge": 3.15, "Ca–Ca": 3.24, "Mg–Ge": 3.35, "Ca–Ge": 3.51}, "lowest_mixture_of_other_formulas": [{"formula": "CaGe2O5", "space_group": "Pbam", "share_of_atoms": 0.4, "formation_energy_eV_per_atom": -2.285, "structure_is_from": "the Materials Project"}, {"formula": "Mg2GeO4", "space_group": "Fd-3m", "share_of_atoms": 0.35, "formation_energy_eV_per_atom": -2.568, "structure_is_from": "the Materials Project"}, {"formula": "CaGeO3", "space_group": "I4_1/a", "share_of_atoms": 0.25, "formation_energy_eV_per_atom": -2.536, "structure_is_from": "the Materials Project"}], "energy_above_that_mixture_meV_per_atom": 52}, "notes_on_the_results": {"notes": ["Through its 6 O, Ca shares edges with 2 Ca and 3 Mg, and corners with 6 Ge. Through its 6 O, Mg shares edges with 3 Ca, and corners with 8 Ge. Through its 4 O, Ge shares corners with 3 Ca, 4 Mg and 2 Ge (Ge–O–Ge 120°).", "The crystal lies 70 meV per atom above another structure of this formula, one from OQMD in space group C2/c too but with its atoms arranged differently. That structure has a formation energy of −2.464 eV per atom and 11.9 Å³ per atom, and is listed with 20 atoms in its primitive cell. On its own mesh of k-points, that structure's gap is 4.0 eV in r²SCAN.", "The CaGe₂O₅ in the mixture lies 2 meV per atom below a measured form, which is in space group P-1 (COD 8103645).", "No moments survive from a start with parallel spins.", "The band gap is indirect, from the zone-boundary point k = (1, 0, 0) to Γ. The least direct gap lies at Γ. Here k is in the reciprocal axes of the conventional cell."]}, "run_times": {"relaxation_and_ground_state": ["The learned potential PET-MAD, first guess at the structure, which DFT may not use (20 atoms): 14 s on 4 vCPUs (AMD EPYC).", "r²SCAN single point (20 atoms, 40 k-points, spin-polarised): 19 s on 4 vCPUs (AMD EPYC).", "r²SCAN single point (20 atoms, 180 k-points): 14 s on 16 vCPUs (AMD EPYC).", "r²SCAN relaxation (20 atoms, 40 k-points, 5 steps): 8 s on 16 vCPUs (AMD EPYC).", "r²SCAN single point with band energies (20 atoms, 40 k-points, bands at 96 k-points): 11 s on 16 vCPUs (AMD EPYC).", "r²SCAN single point with band energies (20 atoms, 40 k-points, bands at 10 k-points): 14 s on 4 vCPUs (AMD EPYC).", "Together these used 12 vCPU-minutes."]}}